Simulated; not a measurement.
{"subject": "A step of wet etching: the Ge–Ge bond of Ge(SiH₃)₂(OH)–GeH₃, attacked in water by HO₂⁻, as an oxidant, with 3 further water molecules", "context": "The cluster is a free molecule that stands for one site of SiGe, with no lattice to hold it. The etchant is met in the SC-1 clean. Clusters and etchants are crossed systematically, so this needn't be a workable etch, and one step's rate isn't a film's etch rate.", "cluster_smiles": "[OH][Ge:1]([SiH3])([SiH3])[GeH3:2]", "etchant_smiles": "[O-:3][OH:4]", "numbered_atoms": "1 is the centre, 2 leaves it, and 3 or an atom like it attacks, and parts from 4. Protons on N, O, S and halogens are free to move, so the names are of the starting forms.", "total_charge": -1, "method": {"search": "A learned potential (OrbMol-v2), with a correction for the solvent that we fitted to DFT, searched at random for the complexes, intermediates and saddles, with protons passing directly or by way of the other molecules. It kept only paths on which the named etchant breaks the named bond, though a water may bind the centre too, and which leave the cluster's other bonds whole. So an attack by another of the molecules, on another bond or on a capping group may be faster. Most of that search ran on a quicker network that we taught to copy the potential, which then refined the lowest. All structures are closed shells, so no path by way of radicals, or of the solid's own electrons and holes, was searched.", "structures_and_vibrations": "B3LYP-D4 in PySCF, in a C-PCM continuum of water with SMD's radii (but at least 2 Å for metals), then converged the lowest candidates, followed each saddle downhill to both its ends by relaxations in short steps, and gave the vibrations, by differences of its forces. Its basis is def2-SVP on H to F, and def2-TZVP on heavier atoms without the main groups' f functions, with diffuse functions on N, chalcogens and halogens. Every structure, vibration and energy here is from DFT or beyond. ", "energies": "Final energies are single points by PySCF, in the def2-TZVPD basis with density fitting, in SMD's continuum of water at 25 °C, with SMD18's radii for Br and I and at least 2 Å for each metal. Elements past Kr have def2's scalar-relativistic core potentials, and there is no other relativity, no spin–orbit coupling and no counterpoise correction. The second continuum is C-PCM, with 1.2 times the van der Waals radii (1.32 Å for H, and at least 2.4 Å for metals) and no surface tensions. The values in a vacuum are on the same structures. There most ions with two or more negative charges don't bind their last electrons, which only the basis holds in. CCSD(T) is a composite estimate of its basis limit in a vacuum, with ωB97M-V's solvation energy added: Hartree–Fock in quadruple zeta, MP2's correlation extrapolated from triple and quadruple zeta (both by PySCF), and Psi4's DLPNO-CCSD(T) less its local MP2 in triple zeta, with its normal cut-offs, but for a tight one on pairs and looser ones on triples. The bases are jun-cc-pV(n+d)Z for H, B to F and Al to Cl, cc-pwCVnZ for the d block, and aug-cc-pwCVnZ less its highest diffuse shell for the heavier p block, with core potentials from Cu on. The d block's outer cores and the heavier p block's d shells are correlated, and other cores are frozen. On 14 small reactions of ours, the local approximation was 0.014 eV (0.6% of their mean size) from canonical CCSD(T) on average, and at most 0.04 eV (3%), and bound every complex a little too weakly.", "charges_and_bond_orders": "Charges, Wiberg's bond orders (both in intrinsic atomic orbitals) and frontier levels are ωB97M-V's in SMD. Atoms are numbered by their lines in that point's own structure, and angles are in degrees.", "free_energies": "A free energy adds to each method's energy the zero-point and thermal terms of a rigid rotor and harmonic oscillator, with Grimme's free-rotor entropy for soft modes, at 1 mol/L. Each state is the lowest arrangement that was found for it, with no symmetry number or entropy of conformers, so values are for one bond. Changes of conformer and of hydrogen bonds, the moves of protons away from an intermediate's centre or within the reactants' and products' complexes, and a metal's uptake of water are all taken to be fast.", "barriers_and_rates": "The barrier is the largest rise in free energy along the path, from the separate reactants, their complex, or any intermediate that is reached before that rise's top. B3LYP-D4, with estimated thermal terms, judges which minima off the path are so reached. But where such a minimum seemed deep enough to raise the barrier, and its way in lay within about 30 kJ/mol of that top, ωB97M-V at 25 °C settles it for all methods. Every method's barrier is along the path that is lowest by ωB97M-V, which needn't be its own lowest. Rates are Eyring's, with no tunnelling or recrossing. The continuum is that of pure water at 25 °C at every temperature, which is a rough stand-in for a hot or concentrated bath, and its own entropy is counted in the energy. Bringing molecules together costs a gas's entropy here, so a barrier from the separate reactants probably grows too fast with temperature, by roughly 15 kJ/mol in 100 K, and these rates give no reliable activation energy."}, "known_errors": "These calculations missed their check against measurements, in every method. On 31 measured rates of molecules in water, ωB97M-V's barriers are 13 kJ/mol (17%) off on average, which is over a hundredfold in rate. It orders 49 of 53 clearly different pairs of molecules' rates rightly, but its differences are about as far off as the measured ones are large. Against 19 etch rates of Si, Ge and their compounds, each taken as one site's barrier, it's 27 kJ/mol (30%) off, and orders only 16 of 21 clear pairs rightly, so it doesn't predict selectivities. Its 22 activation energies are 30 kJ/mol (51%) too low on average. No molecule tested an oxidation, fluoride's attack on Si, or any bond of Si or Ge but Si–O, and nothing tested HfO₂, ZrO₂, a low-k film or any III–V compound but AlN. For bonds of Ge, ωB97M-V rightly makes SiGe slower than Si in TMAH, but with a barrier 40 kJ/mol (46%) too high. That of Ge in H₂O₂ is 57 (83%) too high, which wrongly makes it slower than Si there, though it really etches far faster. In our oxidations by peroxides, ωB97M-V is on average 14 kJ/mol (about 12% of the barrier) above CCSD(T) at 100 highest saddles whose O–O is over 1.7 Å, by up to 49, but on average level with it at 292 shorter ones. So a barrier with a long O–O is probably too high, and its choice between two mechanisms with unlike O–O lengths is unreliable. The products' complex is the lowest oxidised form that was found, which may lie further steps beyond the last saddle. In our own tests, three new searches in place of the one, with an earlier and less thorough way of following them up, moved 102 barriers by 4 kJ/mol (6%) on average, 13 of them by over 10, and by at most 26. Converging and vibrating the structures again in a triple-zeta basis on every atom moved 21 smaller cases' barriers by 1.2 kJ/mol (1.4%) on average, and by at most 4. The forces leave out the grid's response. Adding it, on a finer grid, moved 34 structures' free energies by 0.3 kJ/mol on average (0.4% of a typical barrier), and by at most 3.", "separate_reactants": {"about": "The zero of every level is the cluster alone at 1 mol/L, and the etchant together with its waters at 1 mol/L, each in the continuum. The etchant's waters are arranged as in a further search, for forms with fewer hydrogen bonds, whose softer vibrations lower the free energy. ", "cluster": {"centre": "Ge2", "centre's_charge": 0.37, "centre's_neighbours": [{"atoms": "Ge2–Ge5", "group": "GeH₃, which leaves", "length_ang": 2.45, "bond_order": 0.95, "charge": 0.27}, {"atoms": "Ge2–O1", "group": "OH", "length_ang": 1.852, "bond_order": 0.73, "charge": -0.89, "hydrogen_bonds_accepted": 0, "angle_from_the_leaving_atom": 108}, {"atoms": "Ge2–Si3", "group": "SiH₃", "length_ang": 2.397, "bond_order": 0.97, "charge": 0.44, "angle_from_the_leaving_atom": 113}, {"atoms": "Ge2–Si4", "group": "SiH₃", "length_ang": 2.404, "bond_order": 0.96, "charge": 0.42, "angle_from_the_leaving_atom": 113}], "highest_filled_eV": -9.115, "lowest_empty_eV": 0.834}, "etchant_with_its_waters": {"molecules": "HO₂⁻ + 3 H₂O", "highest_filled_eV": -8.871, "imaginary_modes_counted_as_real_per_cm": ["54i"]}}, "mechanism": "oxidation in one step", "lowest_path_found": [{"point": "the reactants' complex", "molecules": "Ge₂Si₂H₉O⁻ + H₂O₂ + 3 H₂O", "free_energy_at_25_C_kJ_per_mol": {"ωB97M-V": 25.8, "PBE0-D3(BJ)": 17.7, "r²SCAN-D4": 14.0, "LC-ωPBE-D3(BJ)": 25.0, "ωB97M-V in C-PCM": 19.4}, "energy_without_thermal_terms_by_ωB97M-V_kJ_per_mol": -46.0, "centre": "Ge2", "centre's_charge": 0.38, "centre's_neighbours": [{"atoms": "Ge2–Ge5", "group": "GeH₃, which leaves", "length_ang": 2.455, "bond_order": 0.94, "charge": 0.22}, {"atoms": "Ge2–O1", "group": "O", "length_ang": 1.795, "bond_order": 0.85, "charge": -0.93, "hydrogen_bonds_accepted": 3, "angle_from_the_leaving_atom": 109}, {"atoms": "Ge2–Si3", "group": "SiH₃", "length_ang": 2.406, "bond_order": 0.95, "charge": 0.39, "angle_from_the_leaving_atom": 110}, {"atoms": "Ge2–Si4", "group": "SiH₃", "length_ang": 2.406, "bond_order": 0.95, "charge": 0.39, "angle_from_the_leaving_atom": 111}]}, {"point": "saddle 1", "what": "Between the two ends of its descents, Ge2–O6 forms, Ge5–O6 forms, Ge2–Ge5 breaks, O6–O7 breaks and H11 moves from O1 to O7.", "unstable_mode_per_cm": "485i", "that_mode_mostly_changes": ["O6–O7", "Ge5–O6"], "free_energy_at_25_C_kJ_per_mol": {"ωB97M-V": 93.0, "PBE0-D3(BJ)": 81.5, "r²SCAN-D4": 48.2, "LC-ωPBE-D3(BJ)": 121.1, "ωB97M-V in C-PCM": 80.8}, "energy_without_thermal_terms_by_ωB97M-V_kJ_per_mol": 22.7, "centre": "Ge2", "centre's_charge": 0.58, "centre's_neighbours": [{"atoms": "Ge2–Ge5", "group": "GeH₃(O), which leaves", "length_ang": 2.659, "bond_order": 0.6, "charge": 0.13}, {"atoms": "Ge2–O1", "group": "OH", "length_ang": 1.929, "bond_order": 0.55, "charge": -0.84, "hydrogen_bonds_accepted": 2, "angle_from_the_leaving_atom": 152}, {"atoms": "Ge2–Si3", "group": "SiH₃", "length_ang": 2.411, "bond_order": 0.93, "charge": 0.38, "angle_from_the_leaving_atom": 95}, {"atoms": "Ge2–Si4", "group": "SiH₃", "length_ang": 2.4, "bond_order": 0.94, "charge": 0.4, "angle_from_the_leaving_atom": 98}, {"atoms": "Ge2–O6", "group": "O(Ge)(O)", "length_ang": 1.914, "bond_order": 0.57, "charge": -0.53, "hydrogen_bonds_accepted": 1, "angle_from_the_leaving_atom": 64}], "other_changing_bonds": [{"atoms": "Ge5–O6", "length_ang": 2.517, "bond_order": 0.21}, {"atoms": "O6–O7", "length_ang": 1.666, "bond_order": 0.77}]}, {"point": "the products' complex", "molecules": "Ge₂Si₂H₉O₂⁻ + 4 H₂O", "free_energy_at_25_C_kJ_per_mol": {"ωB97M-V": -331.1, "PBE0-D3(BJ)": -320.8, "r²SCAN-D4": -333.8, "LC-ωPBE-D3(BJ)": -328.1, "ωB97M-V in C-PCM": -331.4}, "energy_without_thermal_terms_by_ωB97M-V_kJ_per_mol": -405.8, "centre": "Ge2", "centre's_charge": 0.83, "centre's_neighbours": [{"atoms": "Ge2–Ge5", "group": "GeH₃(O), which leaves", "length_ang": 3.303, "bond_order": 0, "charge": 0.8}, {"atoms": "Ge2–O1", "group": "O", "length_ang": 1.755, "bond_order": 0.97, "charge": -1.0, "hydrogen_bonds_accepted": 2}, {"atoms": "Ge2–Si3", "group": "SiH₃", "length_ang": 2.412, "bond_order": 0.92, "charge": 0.37}, {"atoms": "Ge2–Si4", "group": "SiH₃", "length_ang": 2.413, "bond_order": 0.92, "charge": 0.37}, {"atoms": "Ge2–O6", "group": "O(Ge)", "length_ang": 1.865, "bond_order": 0.63, "charge": -0.91, "hydrogen_bonds_accepted": 2}]}], "barrier": {"at_25_C_kJ_per_mol": {"ωB97M-V": 93.0, "PBE0-D3(BJ)": 81.5, "r²SCAN-D4": 48.2, "LC-ωPBE-D3(BJ)": 121.1, "ωB97M-V in C-PCM": 80.8}, "range_over_the_methods_kJ_per_mol": 72.9, "that_range_as_percent_of_ωB97M-V's_barrier": 78, "by_ωB97M-V_it_runs": "from the separate reactants to saddle 1", "its_parts_by_ωB97M-V_kJ_per_mol": {"energy_in_a_vacuum": -63.8, "the_continuum": 86.5, "zero_point_energy": 8.7, "thermal_enthalpy": -2.9, "minus_T_times_entropy": 64.6}, "the_same_rise_by_the_structures'_B3LYP-D4_kJ_per_mol": 84.7}, "rates": [{"celsius": 25, "barrier_by_ωB97M-V_kJ_per_mol": 93.0, "log10_of_the_rate_per_second_with_1_mol_per_L_of_etchant": {"ωB97M-V": -3.5, "PBE0-D3(BJ)": -1.5, "r²SCAN-D4": 4.4, "LC-ωPBE-D3(BJ)": -8.4, "ωB97M-V in C-PCM": -1.4}, "log10_of_the_dilute_rate_constant_from_the_separate_reactants_by_ωB97M-V_L_per_mol_s": -3.5}, {"celsius": 80, "barrier_by_ωB97M-V_kJ_per_mol": 104.4, "log10_of_the_rate_per_second_with_1_mol_per_L_of_etchant": {"ωB97M-V": -2.6, "PBE0-D3(BJ)": -0.9, "r²SCAN-D4": 4.1, "LC-ωPBE-D3(BJ)": -6.7, "ωB97M-V in C-PCM": -0.8}}], "another_path": {"mechanism": "oxidation in several steps", "points": ["the reactants' complex", {"point": "saddle 2", "what": "Between the two ends of its descents, Ge2–O7 forms and H21 moves from O7 to O8.", "unstable_mode_per_cm": "137i", "that_mode_mostly_changes": ["O8–H21", "O7–H21"], "free_energy_at_25_C_kJ_per_mol": {"ωB97M-V": 42.8, "PBE0-D3(BJ)": 45.2, "r²SCAN-D4": 37.7, "LC-ωPBE-D3(BJ)": 47.3, "ωB97M-V in C-PCM": 39.8}, "energy_without_thermal_terms_by_ωB97M-V_kJ_per_mol": -25.0, "centre": "Ge2", "centre's_charge": 0.37, "centre's_neighbours": [{"atoms": "Ge2–Ge5", "group": "GeH₃, which leaves", "length_ang": 2.447, "bond_order": 0.96, "charge": 0.26}, {"atoms": "Ge2–O1", "group": "OH", "length_ang": 1.879, "bond_order": 0.67, "charge": -0.92, "hydrogen_bonds_accepted": 0, "angle_from_the_leaving_atom": 104}, {"atoms": "Ge2–Si3", "group": "SiH₃", "length_ang": 2.388, "bond_order": 0.97, "charge": 0.45, "angle_from_the_leaving_atom": 115}, {"atoms": "Ge2–Si4", "group": "SiH₃", "length_ang": 2.4, "bond_order": 0.96, "charge": 0.43, "angle_from_the_leaving_atom": 114}, {"atoms": "Ge2–O7", "group": "OH(O)", "length_ang": 2.794, "bond_order": 0.07, "charge": -0.5, "hydrogen_bonds_accepted": 0, "angle_from_the_leaving_atom": 81}], "other_changing_bonds": [{"atoms": "O7–H21", "length_ang": 1.13, "bond_order": 0.51}, {"atoms": "O8–H21", "length_ang": 1.31, "bond_order": 0.36}]}, {"point": "intermediate 1", "what": "an adduct", "molecules": "Ge₂Si₂H₁₁O₃⁻ + 3 H₂O", "free_energy_at_25_C_kJ_per_mol": {"ωB97M-V": 20.9, "PBE0-D3(BJ)": 28.6, "r²SCAN-D4": 21.8, "LC-ωPBE-D3(BJ)": 27.8, "ωB97M-V in C-PCM": 22.5}, "energy_without_thermal_terms_by_ωB97M-V_kJ_per_mol": -44.8, "centre": "Ge2", "centre's_charge": 0.37, "centre's_neighbours": [{"atoms": "Ge2–Ge5", "group": "GeH₃, which leaves", "length_ang": 2.441, "bond_order": 0.96, "charge": 0.26}, {"atoms": "Ge2–O1", "group": "OH", "length_ang": 2.0, "bond_order": 0.49, "charge": -0.91, "hydrogen_bonds_accepted": 1, "angle_from_the_leaving_atom": 91}, {"atoms": "Ge2–Si3", "group": "SiH₃", "length_ang": 2.398, "bond_order": 0.95, "charge": 0.41, "angle_from_the_leaving_atom": 117}, {"atoms": "Ge2–Si4", "group": "SiH₃", "length_ang": 2.393, "bond_order": 0.96, "charge": 0.44, "angle_from_the_leaving_atom": 119}, {"atoms": "Ge2–O6", "group": "O(O)", "length_ang": 2.227, "bond_order": 0.29, "charge": -0.51, "hydrogen_bonds_accepted": 2, "angle_from_the_leaving_atom": 89}], "imaginary_modes_counted_as_real_per_cm": ["12i"]}, {"point": "saddle 3", "what": "Between the two ends of its descents, Ge5–O6 forms, Ge2–Ge5 breaks, O6–O7 breaks and H11 moves from O1 to O7.", "unstable_mode_per_cm": "484i", "that_mode_mostly_changes": ["O6–O7", "Ge5–O6"], "free_energy_at_25_C_kJ_per_mol": {"ωB97M-V": 97.6, "PBE0-D3(BJ)": 85.2, "r²SCAN-D4": 51.2, "LC-ωPBE-D3(BJ)": 127.1, "ωB97M-V in C-PCM": 86.0}, "energy_without_thermal_terms_by_ωB97M-V_kJ_per_mol": 24.1, "centre": "Ge2", "centre's_charge": 0.6, "centre's_neighbours": [{"atoms": "Ge2–Ge5", "group": "GeH₃(O), which leaves", "length_ang": 2.669, "bond_order": 0.59, "charge": 0.12}, {"atoms": "Ge2–O1", "group": "OH", "length_ang": 1.926, "bond_order": 0.56, "charge": -0.89, "hydrogen_bonds_accepted": 1, "angle_from_the_leaving_atom": 154}, {"atoms": "Ge2–Si3", "group": "SiH₃", "length_ang": 2.407, "bond_order": 0.93, "charge": 0.38, "angle_from_the_leaving_atom": 97}, {"atoms": "Ge2–Si4", "group": "SiH₃", "length_ang": 2.403, "bond_order": 0.94, "charge": 0.39, "angle_from_the_leaving_atom": 95}, {"atoms": "Ge2–O6", "group": "O(Ge)(O)", "length_ang": 1.91, "bond_order": 0.58, "charge": -0.53, "hydrogen_bonds_accepted": 1, "angle_from_the_leaving_atom": 65}], "other_changing_bonds": [{"atoms": "Ge5–O6", "length_ang": 2.532, "bond_order": 0.21}, {"atoms": "O6–O7", "length_ang": 1.661, "bond_order": 0.77}]}, "the products' complex"], "barrier_at_25_C_kJ_per_mol": {"ωB97M-V": 97.6, "PBE0-D3(BJ)": 85.2, "r²SCAN-D4": 51.2, "LC-ωPBE-D3(BJ)": 127.1, "ωB97M-V in C-PCM": 86.0}}, "net_reaction": {"about": "That bond's reaction with the neutral reagent, between separate molecules in the continuum with no explicit water, each at 1 mol/L but for water, which is pure. The path's own products may differ from these, as by taking up water. Against eight measured equilibria, ωB97M-V's net reactions are 28 kJ/mol (109%) too favourable for the four in which HF replaces a borate's OH, and 6 (47%) off on average for the rest.", "smiles": "OO + [OH][Ge]([SiH3])([SiH3])[GeH3] >> O + [OH][Ge]([SiH3])([SiH3])[O][GeH3]", "free_energy_at_25_C_kJ_per_mol": {"ωB97M-V": -360.2, "PBE0-D3(BJ)": -342.3, "r²SCAN-D4": -353.4, "LC-ωPBE-D3(BJ)": -357.5, "CCSD(T)": -365.7, "ωB97M-V in C-PCM": -357.8}, "energy_without_thermal_terms_by_ωB97M-V_kJ_per_mol": -374.3}, "other_saddles_or_held_points": {"about": "These are the structures' own B3LYP-D4 energies, with no thermal terms, above the reactants' complex. None is on the paths above.", "list": [{"between": ["the reactants' complex", "an adduct"], "is_a_saddle": true, "energy_kJ_per_mol": 40.8, "changing_bonds_ang": ["Ge–O 2.68", "O–H 1.24", "O–H 1.18"]}, {"between": ["the products' complex", "a side reaction's product"], "is_a_saddle": true, "energy_kJ_per_mol": 65.5, "changing_bonds_ang": ["O–Ge 1.95", "Ge–Ge 2.65", "Ge–O 2.50", "O–O 1.69"]}]}, "starts_in_the_search": 7776, "series": ["Ge(OH)–GeH₃, with SiH₃ or GeH₃ on the centre, in which what changes is the number of GeH₃ groups on the centre", "Ge(SiH₃)₂(OH)–GeH₃ with each etchant"], "structures_ang": {"the separate cluster": ["O 1.771 1.108 -0.641", "Ge 0.287 0.141 -0.099", "Si 0.921 -2.104 -0.653", "Si 0.048 0.493 2.266", "Ge -1.637 0.952 -1.382", "H 1.632 2.059 -0.512", "H 2.165 -2.480 0.067", "H -0.170 -3.029 -0.253", "H 1.152 -2.228 -2.116", "H 1.267 0.031 2.982", "H -0.153 1.938 2.547", "H -1.126 -0.265 2.771", "H -2.907 0.175 -0.982", "H -1.387 0.758 -2.891", "H -1.862 2.452 -1.104"], "the reactants' complex": ["O 0.530 -0.126 0.845", "Ge -0.781 0.812 0.055", "Si -2.576 1.101 1.632", "Si 0.077 2.956 -0.618", "Ge -1.591 -0.450 -1.889", "O 2.820 0.196 -0.186", "O 2.551 0.011 -1.596", "O 0.451 -0.135 3.463", "O 2.116 -2.656 -1.700", "O 0.363 -2.664 0.350", "H 1.878 0.092 0.244", "H -2.174 1.978 2.765", "H -3.754 1.722 0.967", "H -2.998 -0.213 2.190", "H -1.036 3.844 -1.053", "H 1.041 2.840 -1.744", "H 0.773 3.613 0.522", "H -0.451 -0.728 -2.892", "H -2.175 -1.814 -1.453", "H -2.704 0.320 -2.636", "H 2.448 -0.976 -1.672", "H 0.502 0.790 3.741", "H 0.487 -0.102 2.453", "H 2.882 -3.185 -1.429", "H 1.466 -2.734 -0.949", "H -0.535 -2.828 0.027", "H 0.389 -1.665 0.562"], "saddle 1": ["O -0.015 -0.468 1.605", "Ge 0.400 -0.222 -0.262", "Si 1.102 2.074 -0.041", "Si 2.136 -1.852 -0.567", "Ge -0.326 0.010 -2.809", "O -1.333 -0.910 -0.694", "O -2.179 -1.684 0.514", "O -1.721 1.648 2.188", "O -3.005 1.263 -0.318", "O 2.025 -0.738 3.340", "H -0.748 -1.118 1.622", "H 2.208 2.323 -1.005", "H -0.014 2.996 -0.378", "H 1.590 2.399 1.326", "H 2.898 -1.578 -1.814", "H 1.523 -3.203 -0.677", "H 3.090 -1.865 0.576", "H -1.562 0.880 -3.165", "H 0.885 0.759 -3.458", "H -0.464 -1.302 -3.628", "H -2.039 -2.596 0.208", "H -1.069 0.916 2.082", "H -2.224 1.614 1.345", "H -2.753 1.935 -0.969", "H -2.435 0.486 -0.534", "H 1.273 -0.664 2.694", "H 2.756 -1.103 2.819"], "the products' complex": ["O -1.266 -1.170 -0.353", "Ge -0.343 0.257 -0.789", "Si 1.006 -0.172 -2.743", "Si -1.751 2.216 -0.764", "Ge 2.114 1.821 0.768", "O 0.870 0.503 0.606", "O -2.780 -0.944 1.728", "O 0.054 -3.390 -0.340", "O 2.019 -2.003 1.095", "O -0.596 0.279 2.981", "H -2.211 -1.022 0.881", "H 1.969 -1.267 -2.455", "H 1.764 1.037 -3.159", "H 0.130 -0.589 -3.870", "H -2.292 2.423 0.605", "H -1.002 3.434 -1.172", "H -2.888 2.026 -1.704", "H 2.857 1.493 2.070", "H 1.369 3.165 0.843", "H 3.033 1.757 -0.464", "H -3.483 -0.318 1.504", "H -0.482 -2.520 -0.386", "H 0.326 -3.571 -1.252", "H 1.395 -2.577 0.595", "H 1.646 -1.102 0.964", "H -1.421 -0.130 2.634", "H -0.036 0.366 2.176"], "saddle 2": ["O 0.430 -0.783 -3.670", "Ge 0.450 -0.198 -1.885", "Si 2.766 -0.467 -1.363", "Si -0.340 2.067 -1.977", "Ge -1.074 -1.721 -0.725", "O 0.570 1.872 1.336", "O 0.963 0.609 0.740", "O 0.989 -0.955 2.610", "O -2.070 1.357 1.768", "O -1.531 -0.886 3.185", "H -0.470 -0.768 -4.029", "H 3.428 0.845 -1.155", "H 2.957 -1.313 -0.159", "H 3.447 -1.142 -2.504", "H -0.829 2.337 -3.357", "H 0.740 3.041 -1.675", "H -1.470 2.291 -1.041", "H -2.260 -0.961 -0.097", "H -0.363 -2.517 0.386", "H -1.649 -2.733 -1.744", "H 1.004 -0.101 1.617", "H -0.526 -0.947 2.993", "H 1.538 -0.600 3.323", "H -2.429 1.084 0.909", "H -0.408 1.755 1.465", "H -1.915 -1.675 2.775", "H -1.948 0.507 2.272"], "intermediate 1": ["O -0.415 -1.442 2.103", "Ge -0.347 -0.118 0.606", "Si -0.498 -1.816 -1.081", "Si -2.235 1.144 1.360", "Ge 1.897 0.572 1.277", "O -0.204 1.292 -1.112", "O -0.218 2.679 -0.676", "O 2.027 0.795 -2.490", "O 1.712 -3.070 2.086", "O -2.292 1.266 -2.788", "H -1.247 -1.940 2.091", "H -0.742 -1.306 -2.455", "H -1.602 -2.753 -0.733", "H 0.767 -2.599 -1.098", "H -3.176 0.232 2.069", "H -2.982 1.806 0.261", "H -1.818 2.185 2.338", "H 2.235 2.005 0.803", "H 2.071 0.533 2.811", "H 2.954 -0.372 0.659", "H 0.682 2.808 -0.325", "H 1.204 1.003 -1.962", "H 2.654 0.451 -1.837", "H 0.908 -2.476 2.089", "H 2.341 -2.616 1.507", "H -1.514 1.256 -2.161", "H -2.162 0.482 -3.341"], "saddle 3": ["O -1.535 -0.812 -0.581", "Ge -0.473 0.794 -0.617", "Si 1.322 -0.058 -1.975", "Si -2.084 2.225 -1.680", "Ge 0.895 2.796 0.499", "O -0.447 0.802 1.293", "O -1.389 -0.317 2.081", "O 0.934 -3.080 1.808", "O 1.961 -0.505 2.114", "O -0.165 -3.081 -0.684", "H -1.829 -0.882 0.352", "H 2.267 -0.847 -1.142", "H 2.069 1.081 -2.574", "H 0.833 -0.927 -3.079", "H -2.762 1.550 -2.821", "H -3.123 2.601 -0.683", "H -1.451 3.473 -2.184", "H 2.097 2.534 1.445", "H 0.024 3.872 1.206", "H 1.517 3.543 -0.728", "H -0.706 -0.977 2.294", "H 0.223 -3.256 2.441", "H 0.500 -3.120 0.916", "H 1.620 -1.423 2.020", "H 1.212 0.053 1.816", "H -0.796 -3.798 -0.847", "H -0.713 -2.240 -0.690"]}, "run_times": ["search by a learned potential (OrbMol-v2) plus a model of solvation (27 atoms): 950 s on 32 vCPUs (AMD EPYC).", "convergence of saddles, with the descents to their ends, by B3LYP-D4 in C-PCM water, in PySCF, 6 runs (27 atoms): 83 to 1,437 s each on 8 vCPUs (AMD EPYC).", "relaxation of the lowest candidates by B3LYP-D4 in C-PCM water, in PySCF, 5 runs (15 to 27 atoms): 137 to 720 s each on 8 vCPUs (AMD EPYC).", "vibrations by B3LYP-D4 in C-PCM water, in PySCF, 6 runs (27 atoms): 547 to 789 s each on 32 vCPUs (AMD EPYC, Intel Xeon).", "search by a learned potential (OrbMol-v2) plus a model of solvation, 3 runs (12 to 16 atoms): 43 to 329 s each on 16 vCPUs (AMD EPYC).", "vibrations by B3LYP-D4 in C-PCM water, in PySCF, 2 runs (15 to 16 atoms): 187 to 209 s each on 16 vCPUs (AMD EPYC).", "relaxation of the lowest candidates by B3LYP-D4 in C-PCM water, in PySCF, 3 runs (3 to 12 atoms): 17 to 139 s each on 4 vCPUs (AMD EPYC).", "vibrations by B3LYP-D4 in C-PCM water, in PySCF, 3 runs (3 to 12 atoms): 7 to 170 s each on 4 vCPUs (AMD EPYC).", "search by a learned potential (OrbMol-v2) plus a model of solvation, 2 runs (3 to 4 atoms): 10 to 60 s each on 4 vCPUs (AMD EPYC).", "def2-TZVPD single points in PySCF, in four functionals in SMD water, and in ωB97M-V also in C-PCM and a vacuum, 11 runs (3 to 27 atoms): 18 to 1,528 s each on 4 vCPUs (AMD EPYC, Intel Xeon)."]}